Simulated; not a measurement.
{"formula": "La2Y2Ge2N", "space_group": "I4/mmm", "property": "Bader charges", "method": {"name": "r²SCAN, with Bader's analysis of the density", "program": "our DFT code", "known_error": "In our tests on over 100 crystals, our DFT code's and VASP's mean charges of an element differed by 0.01 e in the median, and by about 0.3 e at most, in perchlorates, where our DFT code's match a calculation with all the electrons."}, "notes": ["A Bader charge is not an oxidation state: in a salt it's usually smaller, and in an alloy it also counts how the atoms share the space.", "Our own script averages the atoms' charges, and gives any maximum of the density on a bond between two like atoms of a non-metal or metalloid to those atoms.", "Electrons between the atoms, as in an electride, count as an atom's unless the density has a maximum there."], "caution": "The crystal's structure or ground state is in some doubt; see the notes after the results.", "structure": {"cell": {"a": 4.635, "c": 16.23}, "sites": [["La", "4e", 0, 0, 0.1715], ["Y", "4c", 0, 0.5, 0], ["Ge", "4e", 0, 0, 0.3699], ["N", "2a", 0, 0, 0]], "relaxed_in": "r²SCAN", "starting_structure": "a calculated one from the Alexandria database"}, "values": {"mean_charges_e": {"La": 1.44, "Y": 1.69, "Ge": -2.15, "N": -1.95}, "mean_basin_volumes_Å3": {"La": 26.2, "Y": 15.2, "Ge": 38.2, "N": 15.2}}, "ground_state": {"method": "r²SCAN", "program": "our DFT code", "energy_above_hull_meV_per_atom": 4, "magnetic_order": "ferromagnetic", "kind_of_order_is_decided_in_this_method": false}, "notes_on_the_results": {"notes": ["The remaining notes are on the crystal's structure and ground state.", "The magnetic order is undecided, since a rougher run with opposed spins, which are slight within the atomic spheres, ended near or below parallel spins and wasn't followed up. DFT often gives a metal weak moments that the real one lacks, so this one's may not be real."]}, "run_times": {"this_property": ["Our DFT code, r²SCAN single point with Bader charges (7 atoms, 512 k-points, spin-polarised): 56 s on 4 vCPUs (AMD EPYC)."]}}